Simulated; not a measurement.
{"formula": "Sr2CaMg9", "space_group": "R-3m", "property": "relaxed structure and formation energy", "method": {"name": "r²SCAN", "program": "dft", "known_error": "On alloys and other crystals with few anions or none in our tests, it missed measured formation enthalpies by 0.05 eV per atom and volumes by 1.5% on average. Its competing phases and elements may have used any of our builds. Put on one zero, their energies agreed within 0.13 meV per atom in nine of ten, but about one magnetic run in fifty ended in another state."}, "notes": ["A learned potential took the relaxation's first steps, and DFT finished it. No distortion of lower symmetry was looked for, except any that an order of spins or orbitals brings, so the crystal may be unstable against one.", "The hull is built from a list of measured and predicted phases of these elements, in the same method. Most of those were relaxed by a learned potential and then loosely by DFT, which in a few left the potential's cell as it was.", "The states at the Fermi level are averaged over about 0.1 eV.", "A label such as Mg1 counts that element's sites, in the structure's order.", "The formation energy is relative to fcc Sr (ferromagnetic in r²SCAN, unlike the real metal; the moments lower that metal by about 8 meV per Sr atom), fcc Ca and hcp Mg.", "Our list of phases has no other structure of this formula, so none was compared."], "values": {"formation_energy_eV_per_atom": -0.062, "energy_above_hull_meV_per_atom": 35, "cohesive_energy_eV_per_atom": 1.82, "band_gap_eV": 0.0, "states_at_fermi_level_per_eV_per_atom": 0.66, "unenhanced_sommerfeld_coefficient_mJ_per_K2_per_mol_of_atoms": 1.55, "density_g_per_cm3": 2.07, "volume_Å3_per_atom": 28.97, "magnetic_order": "none", "dimensions_of_bonding": 3, "is_polar": false, "nearest_neighbours_Å": {"Mg–Mg": 3.07, "Ca–Mg": 3.64, "Sr–Mg": 3.65}, "neighbours": {"Sr": "12 Mg (6 at 3.65, 3 at 3.71 and 3 at 3.79 Å), 3 Sr at 3.93 Å and 1 Ca at 4.32 Å", "Ca": "18 Mg (6 at 3.64 and 12 at 4.01 Å) and 2 Sr at 4.32 Å", "Mg1": "6 Mg at 3.17 Å and 6 Sr at 3.71 Å [icosahedron]", "Mg2": "9 Mg (6 at 3.07 and 3 at 3.64 Å) and 3 Ca at 3.64 Å", "Mg3": "7 Mg at 3.07 to 3.17 Å, 3 Sr (2 at 3.65 and 1 at 3.79 Å) and 2 Ca at 4.01 Å [icosahedron]"}, "lowest_mixture_of_other_formulas": [{"formula": "Sr6Mg23", "space_group": "Fm-3m", "share_of_atoms": 0.659, "formation_energy_eV_per_atom": -0.082, "structure_is_from": "the Materials Project"}, {"formula": "CaMg2", "space_group": "P6_3/mmc", "share_of_atoms": 0.25, "formation_energy_eV_per_atom": -0.131, "structure_is_from": "the Materials Project"}, {"formula": "SrMg2", "space_group": "P6_3/mmc", "share_of_atoms": 0.091, "formation_energy_eV_per_atom": -0.111, "structure_is_from": "the Materials Project"}], "energy_above_that_mixture_meV_per_atom": 35}, "structure": {"cell": {"a": 6.296, "c": 30.374}, "sites": [["Sr", "6c", 0, 0, 0.1422], ["Ca", "3a", 0, 0, 0], ["Mg", "3b", 0, 0, 0.5], ["Mg", "6c", 0, 0, 0.3336], ["Mg", "18h", 0.166, 0.834, 0.2518]], "relaxed_in": "r²SCAN", "before_relaxation": {"source": "a calculated one from the Alexandria database", "space_group": "R-3m", "cell": {"a": 6.291, "c": 30.554}, "sites": [["Sr", "6c", 0, 0, 0.1423], ["Ca", "3a", 0, 0, 0], ["Mg", "3b", 0, 0, 0.5], ["Mg", "6c", 0, 0, 0.3336], ["Mg", "18h", 0.1659, 0.8341, 0.2518]]}}, "notes_on_the_results": {"notes": ["The relaxed crystal is itself among the listed phases, one from Alexandria.", "No moments survive from a start with parallel spins."]}, "run_times": {"relaxation_and_ground_state": ["The learned potential PET-MAD, first guess at the structure, which DFT may not use (12 atoms): 10 s on 4 vCPUs (AMD EPYC).", "r²SCAN single point, 3 runs (12 atoms): from 8 s (108 k-points, light settings) to 16 s (32 k-points, spin-polarised) on 4 vCPUs (AMD EPYC), summing to 37 s.", "r²SCAN relaxation, 2 runs (12 atoms, 5 steps): 8 s (108 k-points) and 12 s (256 k-points) on 16 vCPUs (AMD EPYC).", "r²SCAN single point with band energies (12 atoms, 196 k-points, bands at 88 k-points): 8 s on 16 vCPUs (AMD EPYC).", "Together these used 11 vCPU-minutes."]}}